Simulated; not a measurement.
{"formula": "VW2Al", "space_group": "P4_2/mmc", "property": "Bader charges", "method": {"name": "r²SCAN, with Bader's analysis of the density", "program": "our DFT code", "known_error": "In our tests on over 100 crystals, our DFT code's and VASP's mean charges of an element differed by 0.01 e in the median, and by about 0.3 e at most, in perchlorates, where our DFT code's match a calculation with all the electrons."}, "notes": ["A Bader charge is not an oxidation state: in a salt it's usually smaller, and in an alloy it also counts how the atoms share the space.", "Our own script averages the atoms' charges, and gives any maximum of the density on a bond between two like atoms of a non-metal or metalloid to those atoms.", "Electrons between the atoms, as in an electride, count as an atom's unless the density has a maximum there.", "The values leave out spin–orbit coupling."], "values": {"mean_charges_e": {"V": 0.61, "W": -0.98, "Al": 1.36}, "mean_basin_volumes_Å3": {"V": 11.7, "W": 20.0, "Al": 7.7}}, "structure": {"cell": {"a": 4.968, "c": 4.814}, "sites": [["V", "2e", 0, 0, 0.25], ["W", "4k", 0.2493, 0.5, 0.5], ["Al", "2c", 0, 0.5, 0]], "relaxed_in": "r²SCAN", "starting_structure": "a calculated one from the Open Quantum Materials Database"}, "ground_state": {"method": "r²SCAN", "program": "our DFT code", "energy_above_hull_meV_per_atom": 40, "magnetic_order": "none"}, "notes_on_the_results": {"notes": ["The remaining notes are on the crystal's structure and ground state.", "Another structure of this formula, one from OQMD in space group Ama2, lies 22 meV per atom below the crystal."]}, "run_times": {"this_property": ["Our DFT code, r²SCAN single point with Bader charges (8 atoms, 686 k-points): 29 s on 4 vCPUs (Intel Xeon)."]}}